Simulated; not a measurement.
{"what": "Modifying a surface, as before an etch: O replaced by 2 F, on a rearranged form of amorphous HfO₂ with F", "coverage": "4 exchanges in the cell, which is 3.3 per nm²", "series": "The coverage changes, through 1, 2, 3, 4 and 6 in the cell.", "method": "Plane-wave PAW DFT in our DFT code, with a smooth cutoff centred on 570 eV, a Γ-centred 2×2 mesh, a dipole correction, and Gaussian smearing of 0.02 eV, extrapolated to zero. Slabs and gases were relaxed in r²SCAN+rVV10. RPBE, rev-vdW-DF2 and HSE06 are single points on the r²SCAN+rVV10 structures and lattice, and of those only rev-vdW-DF2 has dispersion. The cell keeps the untreated lattice, so a modified layer can be strained. Energies have no zero-point, thermal or spin–orbit terms, and none is a barrier. Each slab's energy had a search for lower electronic states, spin-polarised ones included (a lighter one in HSE06). Each gas is the lowest of a few shapes, in each functional's own lowest spin, which needn't be the measured ground state.", "starting_surface": "Hf₂₈F₈H₆O₅₅, over 119.5 Å². The slab was cut from a glass that the learned potential PET-MAD-S 1.6 quenched from the melt, and that r²SCAN+rVV10 relaxed to zero stress. Its lower part is held, and carries three split water molecules. That potential placed the water, and annealed the slab, and r²SCAN+rVV10 then chose among several forms. The top's F atoms took the places of the hydroxyls from four split water molecules. This is one patch of 1.2 nm² of one glass, whose sites differ from each other and from other patches'. All that, and any count in its name, describes the surface as it was first made. A further search with nothing added, on learned potentials and then in DFT, found a rearranged form, which is the start here. Its energy against the first, in eV a cell, is -0.29 in r²SCAN+rVV10, -0.28 in RPBE and -0.23 in rev-vdW-DF2. Back bonds broken: 5 Hf–F and 4 Hf–O. New ones: 3 Hf–O and 4 Hf–F. A real surface needn't have this form.", "search": "Basin hopping with short anneals, on the learned potentials PET-MAD-XS and PET-MAD-S (1.6), which have no spin, tried 7,514 structures, with the added atoms on the surface, in its bonds and beneath it. From the lowest, 200 more were tried on another learned potential. The lowest from a search that began on the surface as it was first made was a start and a candidate too. The surface's own atoms could move, but none was added or lost beyond the exchange, which fixes only the net composition. A structure didn't count if a molecule had come off, if two like added atoms had bonded, if one lay among the held atoms, or if it stood over 6 Å above the starting top. DFT calculated 21 of them and relaxed 9, with PET-MAD-S choosing the optimiser's steps. The lowest in this cell needn't be the real surface's form, nor one that it can reach.", "known_errors": "This surface's values haven't been checked against measurements. On elemental metals, r²SCAN+rVV10 overbound 14 measured adatoms by a mean 12% of their bonds (0.41 eV), and RPBE erred by 5%. Against nine measured enthalpies of reactions among main-group gases, the bare electronic energies were off by a mean 2% (0.16 eV) in r²SCAN+rVV10, 8% in RPBE, 5% in rev-vdW-DF2 and 2% in HSE06. Against four of tungsten's fluorides, which also lack spin–orbit coupling, r²SCAN+rVV10 overbound by a mean 7% (0.9 eV). Removal energies haven't been checked against measurements, and aren't etch rates. They can jump by several eV between coverages, with how well the hole heals. Of about 1,600 whose remaining atoms another calculation also reached, a fifth were over 10% lower with the rest in its lowest known form. RPBE's removal energies can be far below the others'. In one test each on Si, TiN and HfO₂, relaxing the slabs in RPBE at its own volume raised them by 1, 5 and 19% (up to 0.65 eV), which closed under a fifth of that difference. A second search, twice as hard and from another seed, ended over 0.05 eV a cell above or below the first in 3 of 78 plain overlayers, and in 33 of 76 rebuilt layers. Those 33 differed by a median 3% of the mean reaction energy (0.04 eV), and four by over 10%. On the same structures and one k-point, VASP differed from our DFT code by a mean 0.7% in both 173 reaction energies (0.01 eV) and 100 removal energies (0.03 eV). Lower structures can still have been missed. A rebuilt layer's shift of levels depends on the structure that its search ended in, which all the methods share. In 76 such layers a second search moved it by a mean 22% (0.24 eV) in r²SCAN+rVV10, and by up to 2 eV, with a change of sign. It moved 78 plain overlayers' shifts by a mean 4%, and seven of those by 0.05 to 0.5 eV.", "doubts": ["Some of these results are doubtful; see the notes after them."], "lowest_structure_in_r²SCAN+rVV10": "Back bonds broken in the cell, besides those of the atoms that were exchanged: 5 (2 of them to the starting surface's bridging OH, NHₓ or F). Added atoms that lie beneath a neighbour: 3. New bonds among the surface's own atoms: 2 Hf–F and 3 Hf–O. These changes count from the rearranged start. Of the back bonds of the surface as it was first made it breaks fewer (none), so some may only undo that rearrangement.", "reaction_energies_eV (negative is downhill)": [{"reaction": "O(surface) + 2 HF(g) → 2 F(surface) + H₂O(g)", "mean_from_the_starting_surface": {"r²SCAN+rVV10": -1.69, "RPBE": -1.21, "rev-vdW-DF2": -1.46, "HSE06": -1.4}, "methods_on_its_sign": "they agree", "mean_from_3_to_4_in_the_cell": {"r²SCAN+rVV10": -1.7, "RPBE": -0.96, "rev-vdW-DF2": -1.4, "HSE06": -1.32}}, {"reaction": "O(surface) + F₂(g) → 2 F(surface) + 1/2 O₂(g)", "mean_from_the_starting_surface": {"r²SCAN+rVV10": -4.83, "RPBE": -4.25, "rev-vdW-DF2": -4.45, "HSE06": -4.6}, "methods_on_its_sign": "they agree"}], "taking_off_an_atom": {"about": "The energy to take one atom of the surface into the gas, alone or with ligands from within 5 Å. PET-MAD-S ranked up to 12 unlike atoms that have enough within that reach, mostly with only their own and the nearest others, and DFT relaxed what the easiest of those left behind. That had no further search, so each value is an upper bound on its reaction's energy in this cell. A lone atom was taken from a modified site. Bonds and moves are net changes, since a like atom can drop into the hole. Only these products were tried.", "from_this_surface": [{"leaves_as": "HfF₄(g)", "its_unpaired_electrons_in_r²SCAN+rVV10": 0, "energy_eV": {"r²SCAN+rVV10": 3.53, "RPBE": 0.6, "rev-vdW-DF2": 2.58, "HSE06": 2.16}, "methods_on_the_sign": "they agree", "bonds_cut": {"Hf–F": 6}, "its_ligands": "It had 4 of its 4 ligands already.", "atoms_tried": 7, "largest_move_of_the_rest_Å": 1.26}]}, "the_modified_layer": {"about": "All in r²SCAN+rVV10, as means over each group. For the surface's own atoms, two numbers are the values before and after the modification. Bonds are judged by distance. A back bond joins two of the starting surface's atoms, other than H and terminal groups, and counts as broken once it's 25% longer or another atom has gone into it. ICOHP (more negative for a stronger covalent bond, and not a bond energy) and the bond order ICOBI come from our DFT code's own, still provisional projection, and compare only between bonds of the same elements. Bader's charges are left out where their basins are in doubt. Löwdin's depend on the projection, and show only trends. The starting surface already has atoms like the added ones, so which count as added, here and in the structure, goes only by matching their places, and differs from the net change. That also counts any contact that has only slipped across our limit for a bond, with hardly a move.", "added_atoms": [{"atoms": "3 F, bonded to 1 Hf", "height_over_those_Å": 1.58, "Bader_charge_e": -0.69, "Löwdin_charge_e": -0.42, "F–Hf": {"length_Å": 1.899, "ICOHP_eV": -7.3, "ICOBI": 0.86}}, {"atoms": "2 F, bonded to 2 Hf, with at least one of those over 0.6 Å above it", "height_over_those_Å": 0.08, "Bader_charge_e": -0.77, "Löwdin_charge_e": -0.46, "F–Hf": {"length_Å": 2.13, "ICOHP_eV": -3.91, "ICOBI": 0.39}}, {"atoms": "2 F, bonded to 2 Hf", "height_over_those_Å": 0.59, "Bader_charge_e": -0.77, "Löwdin_charge_e": -0.43, "F–Hf": {"length_Å": 2.091, "range_Å": [2.04, 2.11], "ICOHP_eV": -4.21, "ICOBI": 0.41}}, {"atoms": "1 F, bonded to 3 Hf, with at least one of those over 0.6 Å above it", "height_over_those_Å": -0.03, "Bader_charge_e": -0.8, "Löwdin_charge_e": -0.47, "F–Hf": {"length_Å": 2.278, "range_Å": [2.21, 2.34], "ICOHP_eV": -2.62, "ICOBI": 0.26}}], "net_change_in_the_count_of_F_atoms, by_their_bonds_to_atoms_other_than_H": {"F with 1": 2, "F with 2": 5, "F with 3": 1}, "lowest_and_highest_added_atom_over_the_starting_top_Å": [-6.03, -0.68], "mean_distance_to_the_nearest_like_added_atom_Å": {"F": 2.7}, "the_surface's_atoms": [{"atoms": "2 Hf, bonded to 1 F of the added atoms", "rise_Å": 0.01, "Bader_charge_e": [2.72, 2.73], "change_of_Löwdin_charge_e": 0.05, "back_bonds_an_atom": {"before": 6.5, "kept": 5.5, "lost_in_the_exchange": 1.0}, "kept_back_bonds": {"to": "O", "length_Å": [2.126, 2.114], "ICOHP_eV": [-4.73, -4.95], "ICOBI": [0.554, 0.602]}}, {"atoms": "6 Hf, bonded to 2 F of the added atoms", "rise_Å": 0.23, "Bader_charge_e": [2.73, 2.81], "change_of_Löwdin_charge_e": 0.09, "back_bonds_an_atom": {"before": 5.7, "kept": 3.7, "broken": 0.5, "lost_in_the_exchange": 1.5, "new": {"F": 0.3, "O": 0.2}}, "kept_back_bonds": {"to": "F, O", "length_Å": [2.104, 2.109], "ICOHP_eV": [-4.65, -4.64], "ICOBI": [0.551, 0.548]}}], "broken_back_bonds_in_the_cell": 5}, "levels_eV": {"about": "The edges are the highest filled and lowest empty levels on the mesh, from the vacuum over the top face. The whole slab's are often states of its untreated back, so the upper half's take only levels with a third or more of their weight above about the starting slab's middle, and can jump by 1 eV or more as a level crosses that share. They are a thin slab's, which may be surface states, and aren't the bulk's ionisation energy or electron affinity.", "edges": {"r²SCAN+rVV10": {"before": {"whole_slab": [-7.67, -3.36], "upper_half": [-7.68, -3.21]}, "after": {"whole_slab": [-8.4, -3.93], "upper_half": [-8.93, -3.75]}}, "HSE06": {"before": {"whole_slab": [-8.42, -2.99], "upper_half": [-9.11, -2.83]}, "after": {"whole_slab": [-9.19, -3.6], "upper_half": [-9.77, -3.41]}}}, "rise_of_the_vacuum_level_over_the_held_atoms'_potential": {"r²SCAN+rVV10": 0.51, "RPBE": 0.48, "rev-vdW-DF2": 0.47, "HSE06": 0.56}}, "other_structures": {"others_that_r²SCAN+rVV10_relaxed_to_within_0.01_to_0.2_eV_a_cell": 1, "some_with_other_sites_or_bonds (which needn't be the next lowest)": [{"r²SCAN+rVV10_energy_above_this_one_eV_a_cell": 0.01, "added_atoms": "3 F bonded to 2 Hf; 2 F bonded to 1 Hf; 2 F bonded to 2 Hf, with at least one of those over 0.6 Å above it; 1 F bonded to 3 Hf, with at least one of those over 0.6 Å above it. Broken bonds of the surface's own: 5. New ones: 5."}, {"r²SCAN+rVV10_energy_above_this_one_eV_a_cell": 1.79, "added_atoms": "4 F bonded to 1 Hf; 3 F bonded to 2 Hf; 1 F bonded to 3 Hf. Broken bonds of the surface's own: 0. New ones: 1."}]}, "structure": {"about": "Relaxed in r²SCAN+rVV10, in Cartesian Å, and without its 24 deepest atoms.", "cell": [[11.045, 0.0, 0.0], [-0.301, 10.819, 0.0], [0.0, 0.0, 32.0]], "added": ["F 5.27 0.84 14.28", "F 0.22 2.74 13.12", "F 8.05 1.01 13.01", "F 6.79 5.12 12.66", "F 5.61 7.00 12.00", "F 6.44 1.82 11.09", "F 3.32 3.02 10.57", "F 2.08 4.43 8.93"], "others": ["F 4.93 5.54 14.66", "F 2.93 4.23 13.12", "F 3.21 6.79 13.03", "F 3.03 1.83 12.95", "Hf 4.69 5.24 12.84", "F 5.15 3.22 12.65", "F 3.21 10.22 12.56", "Hf 4.87 1.10 12.46", "F 5.87 10.31 12.19", "Hf 1.64 3.00 11.89", "O 0.95 8.56 11.85", "O 1.06 5.07 11.71", "O 9.53 6.75 11.62", "Hf 1.96 6.93 11.41", "Hf 7.99 0.09 11.33", "O 9.65 10.44 11.29", "Hf 7.53 6.51 11.26", "O 1.47 1.04 11.14", "F 3.67 5.52 10.96", "O 7.93 8.62 10.92", "Hf 10.17 8.54 10.74", "Hf 2.27 10.14 10.70", "O 8.40 4.70 10.66", "Hf 10.41 5.11 10.60", "O 4.30 0.46 10.53", "O 8.82 1.73 10.28", "O 0.13 3.15 10.25", "O 3.03 8.13 10.22", "Hf 10.77 1.06 9.99", "O 0.43 6.86 9.90", "O 5.77 4.19 9.72", "O 0.46 9.86 9.69", "O 6.69 10.45 9.56", "Hf 7.49 3.17 9.56", "O 6.83 6.80 9.42", "Hf 4.06 3.96 8.81", "O 9.39 8.10 8.79", "Hf 7.36 8.71 8.78", "Hf 5.17 0.30 8.69", "O 10.32 5.02 8.62", "O 2.82 10.17 8.55", "O 1.04 1.53 8.37", "O 4.23 6.12 8.35", "O 10.03 0.20 8.21", "O 6.85 1.81 8.20", "Hf 3.39 7.98 8.18", "O 5.19 9.05 8.17", "O 4.28 2.08 8.06", "O 7.73 4.50 7.96", "Hf 0.52 3.44 7.92", "Hf -0.15 6.86 7.83", "Hf 0.73 10.25 7.70", "Hf 6.21 5.76 7.69", "O 1.47 8.17 7.66", "O 9.74 2.81 7.22", "O 6.89 7.56 6.97", "O 5.05 4.19 6.95", "O 0.98 5.39 6.87", "O 7.66 9.83 6.84", "Hf 8.80 1.01 6.78", "O 5.56 0.26 6.57", "O 10.53 9.07 6.43", "O 9.40 6.45 6.39", "Hf 5.62 2.35 6.36", "O 1.55 3.06 6.13", "O 3.96 7.95 6.12", "Hf 8.72 4.31 6.11", "Hf 5.62 9.17 6.04", "O 1.72 0.12 5.93"]}, "beyond_DFT": {"method": "The RPA is exact exchange and the random-phase approximation's correlation on PBEsol's orbitals, in our DFT code, as single points without spin on the r²SCAN+rVV10 structures, and rSE adds renormalised single excitations. The slabs have one shifted k-point, or 2×2 where that needed a large correction, and 10 Å or more of vacuum, and the response a cutoff of 200 eV, with our DFT code's own corrections for the mesh and that cutoff. A 2×2 mesh moved three such energies by at most 2%, and six with large corrections by 1 to 22% (about 0.02 eV at most). 400 eV moved three on Si(100) by about 1%. These values haven't been checked against measurements.", "k_mesh": "1×1", "reaction": "O(surface) + 2 HF(g) → 2 F(surface) + H₂O(g)", "mean_from_the_starting_surface_eV": {"RPA": -1.41, "RPA+rSE": -1.68}, "doubts": ["rSE may overbind on a metal with an empty d shell: against 13 measured adsorptions on TiO₂ it did so by a mean 29% (0.23 eV), where the plain RPA erred by 8%."]}, "notes_on_the_results": {"doubts": ["An added atom is bonded to a held one, so the slab is thin for this layer."]}, "run_times": ["r²SCAN+rVV10 relaxation of the starting surface in our DFT code, with other functionals' single points, 2 runs (97 atoms): 1,041 to 1,317 s each on 16 vCPUs (AMD EPYC, Intel Xeon 6975P-C).", "r²SCAN+rVV10 relaxations of a gas in our DFT code, with other functionals' single points, 5 runs (2 to 5 atoms): 143 to 1,851 s each on 8 vCPUs (AMD EPYC).", "relaxations with the treatment undone, on the learned potential PET-MAD-S (1.6): 131 s on 16 vCPUs (AMD EPYC).", "HSE06 single points in our DFT code, from r²SCAN+rVV10's states, 2 runs (97 to 101 atoms): 3,167 to 6,063 s each on 32 vCPUs (AMD EPYC 9755, Intel Xeon).", "basin hopping on the learned potentials PET-MAD-XS and PET-MAD-S (1.6), 2 runs (101 atoms): 1,811 to 2,079 s each on 16 vCPUs (AMD EPYC).", "random changes to structures, with no calculation: 8 s on 4 vCPUs (AMD EPYC).", "relaxations with a learned potential, and not DFT (101 atoms): 20 s on one shared H100.", "r²SCAN+rVV10 relaxations of a coverage's candidates in our DFT code, with other functionals' single points (101 atoms): 5,602 s on 16 vCPUs (Intel Xeon 6975P-C).", "r²SCAN+rVV10 relaxations of the surfaces that products leave behind, in our DFT code, with other functionals' single points (96 atoms): 865 s on 16 vCPUs (AMD EPYC).", "the RPA on PBEsol's orbitals, in our DFT code, 3 runs (3 to 101 atoms): 14 to 67 s each on one H100.", "the RPA on PBEsol's orbitals, in our DFT code (2 atoms): 10 s on one H200."]}